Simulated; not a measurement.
{"formula": "LaPrCu2O2S2", "space_group": "P4mm", "property": "effective masses", "method": {"name": "r²SCAN without spin–orbit coupling or phonons, as the bare bands' conductivity masses, averaged over each edge's carriers at 300 K", "program": "Our DFT code and BoltzTraP2 26.3.1", "known_error": "We have no test with 4f electrons in the core, and in our tests against HSE06 with spin–orbit coupling, r²SCAN's mean masses were 8% off for the electrons of 12 semiconductors and 13% off for the holes of nine, which were mostly too light."}, "notes": ["A carrier's mass is the harmonic mean over directions.", "The distance to the next band is the least at one k-point, among the states within 0.1 eV of the edge.", "Real 4f levels, which are left out, can lie within the gap, and then take the place of a band edge.", "The remaining notes are on the crystal's structure and ground state.", "Pr is calculated as trivalent, with its 4f electrons held in the core, so their moment and levels are left out. Its PAW file is pslibrary's, regenerated with an added f projector that was set by agreement with VASP.", "r²SCAN binds monovalent Cu in oxides too weakly against divalent Cu and the metal, by about 0.1 eV for each Cu atom in our test against measurement. So it makes Cu₂O unstable against CuO and Cu, though the real one is stable. Pr's filled 4f level can really lie above the anions' bands, and narrow the gap greatly.", "r²SCAN puts Cu's and Ag's filled d levels too high, so such a compound's gap is typically 0.6 to 1.1 eV too narrow, and can close."], "values": {"electron_mass_mₑ": 0.62, "electron_masses_by_direction_mₑ": {"in the ab plane": 0.44, "along c": 3.3}, "electron_density_of_states_mass_mₑ": 0.86, "effective_density_of_conduction_states_at_300_K_per_cm3": 2e+19, "conduction_bottom_at": "Γ", "distance_to_the_next_conduction_band_eV": 0.06, "hole_mass_mₑ": 1.3, "hole_masses_by_direction_mₑ": {"in the ab plane": 0.91, "along c": 5.3}, "hole_density_of_states_mass_mₑ": 2.7, "effective_density_of_valence_states_at_300_K_per_cm3": 1.1e+20, "valence_top_at": "Γ", "distance_to_the_next_valence_band_eV": 0.0}, "structure": {"cell": {"a": 3.97, "c": 8.508}, "sites": [["La", "1a", 0, 0, 0], ["Pr", "1b", 0.5, 0.5, 0.2958], ["Cu", "2c", 0.5, 0, 0.6454], ["O", "2c", 0.5, 0, 0.1482], ["S", "1a", 0, 0, 0.4851], ["S", "1b", 0.5, 0.5, 0.8044]], "relaxed_in": "r²SCAN", "starting_structure": "a calculated one from the Open Quantum Materials Database"}, "ground_state": {"method": "r²SCAN", "program": "our DFT code", "energy_above_hull_meV_per_atom": 3, "magnetic_order_without_4f_moments": "none"}, "notes_on_the_results": {"notes": ["Two bands meet at the valence top, to within 5 meV."]}, "run_times": {"this_property": ["Our DFT code, r²SCAN single point with band energies, 5 runs (8 atoms, 64 k-points): from 5 s (bands at 1 k-point) to 17 s (bands at 119 k-points) on 4 vCPUs (Intel Xeon), summing to 61 s.", "Our DFT code, r²SCAN single point with band energies, 2 runs (8 atoms, 64 k-points, bands at 320 k-points): 9 to 12 s each on 16 vCPUs (Intel Xeon).", "BoltzTraP2, band interpolation and Boltzmann transport (8 atoms, 6 bands, 442 irreducible k-points): 14 s on 4 vCPUs (AMD EPYC).", "Together these used 11 vCPU-minutes."]}}